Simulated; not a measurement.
{"property": "core-level binding energies and their shifts (XPS)", "surface": "bare NiSi(010), in the setting Pnma, whose b is the shortest axis", "species": "WOCl4 (tetrachlorooxotungsten), after a reaction on the surface. It is split into Cl3OW (bonded to the surface's Ni and Si) and Cl (bonded to the surface's Si). Within the adsorbate 1 W–Cl bond opened.", "structure_from": "r²SCAN+rVV10 in our DFT code relaxed it, after a search with a learned potential. That search was for the whole adsorbate and met this product on the way, so other products may lie lower, and the barrier to it wasn't calculated. In that functional it lies at -3.82 eV from the clean slab and the free adsorbate.", "series": ["Core levels of the products of the adsorption of compounds of W on bare NiSi(010), in the setting Pnma, whose b is the shortest axis, changing the ligands", "Core levels of the products of the adsorption of WOCl4 on bare silicides and aluminides, changing the compound"], "slab": "The slab was cut from the bulk crystal, with 5 atomic layers. The lowest 2 are held at the bulk's places. Here its cell has 40 Ni, 40 Si, W, O and 4 Cl in all, on 1.13 nm², which makes 0.89 of the added species per nm². This five-layer slab takes a (1×2) distortion of up to 0.5 Å, which is calculated and not a measured one, and an adsorbate can change it. The clean face is metastable, as a rearranged form of a slab of 80 atoms lies about 0.1 eV lower in r²SCAN+rVV10.", "definition": "A binding energy is the energy that takes one electron out of that atom's core shell, with the other electrons relaxed and the nuclei held, as in the main line of an X-ray photoelectron spectrum (XPS). It counts from the Fermi level. For a shift from a gas, the clean face's work function is added. A shift is this line less the other, so that a positive one is a higher binding energy. Its initial-state part is the change in the depth of the shell's Kohn–Sham level without a hole, and its final-state part is the rest, which is negative where the hole is better screened. Satellites, multiplets and vibrations are left out.", "method": "Plane-wave PAW DFT in VASP 6.6.1, in r²SCAN, RPBE and PBEsol, all on that one structure, with a cutoff of 450 eV, real-space projectors, Gaussian smearing of 0.15 eV, a shifted 3×3 mesh, and the Coulomb kernel cut off across the vacuum. The PAW files are Ni, Si_GW, W_sv_GW, O and Cl_GW. Each energy is the difference of two self-consistent total energies, with and without the hole (ΔSCF). The hole is spherical and has no spin, and the rest of the core is frozen. The runs have no spin. The electron goes to the Fermi level. Our own classical correction, for a charge and its mirror image with the calculated dipole, takes out the repulsion of the hole's periodic images. Charges are Bader's, from critic2, and count the hole's own. They're only a rough guide to a shift, since a hole makes its atom's basin swell, and the border between two atoms of one element moves easily. So a species' gain of Bader electrons overstates what the hole draws from the slab, most of all where its atom is bonded to the surface. A bond here is a distance within about 0.4 Å of the sum of two covalent radii.", "scale": "The calculation gives only differences, so each functional is made to match one measured line of each element, which no shift depends on: W 4f7/2 at 31.4 eV from the Fermi level in tungsten (as given by the X-Ray Data Booklet); Cl 2p3/2 at 207.39 eV in HCl gas (as given by Beach, 1985); O 1s at 539.9 eV in H2O gas (as given by Ozaki et al., 2016); Ni 2p3/2 at 852.8 eV from the Fermi level in NiAl (as given by Hsu et al., 1988); Si 2p3/2 at 107.1 eV in SiH4 gas (our estimate from the 107.3 eV that Ozaki et al., 2016 give for Si 2p, which we take for the doublet's centre).", "known_errors": "Our lab check was on faces of metals, clean and with atoms or small molecules. r²SCAN missed 19 measured shifts of the substrate's own top atoms by 0.07 eV on average, or 20% of their mean size (RPBE by 0.06 eV and PBEsol by 0.06 eV), and by 0.1 at most, and had the right sign in 15 of the 15 of 0.2 eV or more. It missed 34 binding energies by 0.20 eV on average, or 0.05% (RPBE by 0.26 eV and PBEsol by 0.27 eV), and by 0.7 at most. In a change of those from one species or surface to another it missed by 0.29 eV, or 23% of the changes' mean size. That met our own marks. It had no case like this one, with such a species on this sort of substrate, so these values' errors may be larger. A transition metal's own line in a compound is less sure: r²SCAN missed 6 measured shifts of Ti, Cr, Fe and Co between gases by 0.45 eV on average, or 18% (HSE06 by 0.30 eV). The scale of W and Ni is set in a metallic crystal, and carries over to other materials less well. On such scales r²SCAN's binding energies of gases were off from measurements by -0.1 to +0.1 eV for Sn, -1.2 to -0.3 eV for Ti, -1.1 to -0.3 eV for Cr, +0.3 to +0.4 eV for Fe and +0.2 to +0.9 eV for Co (at most 0.3%), and no other element was tested. A distance between such a line and another element's has that error too, and shifts between like compounds should be surer. On the molecules by which we chose the PAW files, r²SCAN's shifts differed on average from those of all-electron PySCF, whose whole core relaxes, by 0.07 eV for W (1%; 4 molecules; 0.03 eV in the final-state part alone), 0.09 eV for Cl (3%; 7 molecules; 0.03 eV in the final-state part alone), 0.03 eV for O (2%; 8 molecules; 0.05 eV in the final-state part alone), 0.08 eV for Ni (8%; 3 molecules; 0.23 eV in the final-state part alone) and 0.18 eV for Si (7%; 6 molecules; 0.11 eV in the final-state part alone). In tests on Al, Cu or Ru, a line moved by 0.02 eV on average and 0.07 at most with the holes twice as far apart, at the same coverage (6 holes, in PBEsol); by 0.01 eV on average and 0.02 at most with a finer k-mesh (6 holes, in PBEsol); by 0.04 eV on average and 0.14 at most with a cutoff of 600 eV and exact projectors (6 holes, in r²SCAN). At the top of a tall species the holes' distance moved one by 0.11 eV. No thicker slab of a metal was tested. No shift of a surface species from a free molecule was checked against measurements, and such a one also has the error of the face's vacuum level. The lines are for this coverage, and include the field of the species in the other cells. In three PBEsol tests outside metals, a quarter of the coverage moved a line by 0.14 to 0.37 eV, or 14 to 27% of the species' change to the vacuum level. A line also depends on its structure: bonds 0.02 Å shorter moved one molecule's Hf 4f by 0.22 eV.", "substrate": {"about": "Its own lines are of a hole in a supercell of 96 atoms of the bulk crystal, at the slab's calculated lattice. The scales' crystals have lattices of their own, so even a pure metal's line can differ a little from the one that sets its scale.", "binding_energy_eV": {"Ni 2p3/2": {"r²SCAN": 853.74, "RPBE": 853.68, "PBEsol": 853.66}, "Si 2p3/2": {"r²SCAN": 99.57, "RPBE": 99.68, "PBEsol": 99.77}}, "clean_face's_work_function_eV": {"r²SCAN": 4.72, "RPBE": 4.54, "PBEsol": 4.73}, "work_function_with_the_species_in_r²SCAN_eV": 5.2}, "lines": [{"line": "W 4f7/2", "atom": "W1", "which_is": "W in Cl3OW, bonded to O and 3 Cl, and to Si of the surface", "atoms_like_it_with_itself": 1, "bond_lengths_ang": {"O": [1.87], "Cl": [2.25, 2.41, 2.42], "surface Si": [2.43]}, "height_over_the_clean_face's_outermost_heavy_atom_ang": 2.0, "binding_energy_eV": {"r²SCAN": 32.21, "RPBE": 32.16, "PBEsol": 32.15}, "shifts": [{"from": "free WOCl4's W bonded to O and 4 Cl", "eV": {"r²SCAN": -5.96, "RPBE": -5.72, "PBEsol": -5.53}, "initial-state_part_in_r²SCAN_eV": -2.37, "final-state_part_in_r²SCAN_eV": -3.59}], "in_r²SCAN": {"bader_charge_without_and_with_the_hole_e": [1.57, 1.12], "species'_gain_of_bader_electrons_with_the_hole": 1.25, "correction_for_the_hole's_images_already_included_eV": 0.0}}, {"line": "Cl 2p3/2", "atom": "Cl2", "which_is": "Cl, bonded to Si of the surface", "atoms_like_it_with_itself": 1, "bond_lengths_ang": {"surface Si": [2.09]}, "height_over_the_clean_face's_outermost_heavy_atom_ang": 2.0, "binding_energy_eV": {"r²SCAN": 198.43, "RPBE": 198.46, "PBEsol": 198.48}, "shifts": [{"from": "free WOCl4's Cl bonded to W", "eV": {"r²SCAN": -2.86, "RPBE": -2.9, "PBEsol": -2.81}, "initial-state_part_in_r²SCAN_eV": -0.78, "final-state_part_in_r²SCAN_eV": -2.08}], "in_r²SCAN": {"bader_charge_without_and_with_the_hole_e": [-0.74, -0.07], "species'_gain_of_bader_electrons_with_the_hole": 0.48, "correction_for_the_hole's_images_already_included_eV": -0.01}}, {"line": "O 1s", "atom": "O3", "which_is": "O in Cl3OW, bonded to W, and to Si of the surface", "atoms_like_it_with_itself": 1, "bond_lengths_ang": {"W": [1.87], "surface Si": [1.68]}, "height_over_the_clean_face's_outermost_heavy_atom_ang": 1.5, "binding_energy_eV": {"r²SCAN": 530.71, "RPBE": 530.72, "PBEsol": 530.89}, "shifts": [{"from": "free WOCl4's O bonded to W", "eV": {"r²SCAN": -3.42, "RPBE": -3.41, "PBEsol": -3.25}, "initial-state_part_in_r²SCAN_eV": -1.36, "final-state_part_in_r²SCAN_eV": -2.06}], "in_r²SCAN": {"bader_charge_without_and_with_the_hole_e": [-1.31, -0.85], "species'_gain_of_bader_electrons_with_the_hole": 0.74, "correction_for_the_hole's_images_already_included_eV": 0.0}}, {"line": "Cl 2p3/2", "atom": "Cl4", "which_is": "Cl in Cl3OW, bonded to W, and to Ni of the surface", "atoms_like_it_with_itself": 2, "bond_lengths_ang": {"W": [2.42], "surface Ni": [2.32]}, "height_over_the_clean_face's_outermost_heavy_atom_ang": 2.3, "binding_energy_eV": {"r²SCAN": 198.34, "RPBE": 198.46, "PBEsol": 198.51}, "shifts": [{"from": "free WOCl4's Cl bonded to W", "eV": {"r²SCAN": -2.95, "RPBE": -2.9, "PBEsol": -2.78}, "initial-state_part_in_r²SCAN_eV": -0.57, "final-state_part_in_r²SCAN_eV": -2.38}], "in_r²SCAN": {"bader_charge_without_and_with_the_hole_e": [-0.55, -0.02], "species'_gain_of_bader_electrons_with_the_hole": 0.67, "range_of_the_like_atoms'_initial-state_shifts_from_this_one_eV": [0.0, 0.1], "correction_for_the_hole's_images_already_included_eV": -0.01}}, {"line": "Cl 2p3/2", "atom": "Cl5", "which_is": "Cl in Cl3OW, bonded to W", "atoms_like_it_with_itself": 1, "bond_lengths_ang": {"W": [2.25]}, "height_over_the_clean_face's_outermost_heavy_atom_ang": 4.0, "binding_energy_eV": {"r²SCAN": 198.45, "RPBE": 198.53, "PBEsol": 198.53}, "shifts": [{"from": "free WOCl4's Cl bonded to W", "eV": {"r²SCAN": -2.84, "RPBE": -2.83, "PBEsol": -2.75}, "initial-state_part_in_r²SCAN_eV": -0.54, "final-state_part_in_r²SCAN_eV": -2.3}], "in_r²SCAN": {"bader_charge_without_and_with_the_hole_e": [-0.48, 0.03], "species'_gain_of_bader_electrons_with_the_hole": 0.83, "correction_for_the_hole's_images_already_included_eV": -0.06}}, {"line": "Ni 2p3/2", "atom": "Ni6", "which_is": "surface Ni bonded to 4 Si, and to Cl of the species", "atoms_like_it_with_itself": 2, "bond_lengths_ang": {"Si": [2.24, 2.25, 2.33, 2.37], "species Cl": [2.32]}, "height_over_the_clean_face's_outermost_heavy_atom_ang": 0.2, "binding_energy_eV": {"r²SCAN": 852.81, "RPBE": 852.79, "PBEsol": 852.79}, "shifts": [{"from": "the substrate's own line", "eV": {"r²SCAN": -0.93, "RPBE": -0.89, "PBEsol": -0.87}, "initial-state_part_in_r²SCAN_eV": -0.84, "final-state_part_in_r²SCAN_eV": -0.09}], "in_r²SCAN": {"bader_charge_without_and_with_the_hole_e": [-0.29, 0.06], "correction_for_the_hole's_images_already_included_eV": 0.0}}, {"line": "Si 2p3/2", "atom": "Si7", "which_is": "surface Si bonded to 4 Ni and Si, and to W of the species", "atoms_like_it_with_itself": 1, "bond_lengths_ang": {"Ni": [2.29, 2.41, 2.45, 2.5], "Si": [2.53], "species W": [2.43]}, "height_over_the_clean_face's_outermost_heavy_atom_ang": 0.2, "binding_energy_eV": {"r²SCAN": 98.74, "RPBE": 98.89, "PBEsol": 99.02}, "shifts": [{"from": "the substrate's own line", "eV": {"r²SCAN": -0.83, "RPBE": -0.79, "PBEsol": -0.74}, "initial-state_part_in_r²SCAN_eV": -0.82, "final-state_part_in_r²SCAN_eV": -0.01}], "in_r²SCAN": {"bader_charge_without_and_with_the_hole_e": [0.32, -0.54], "correction_for_the_hole's_images_already_included_eV": 0.0}}, {"line": "Si 2p3/2", "atom": "Si8", "which_is": "surface Si bonded to 4 Ni and Si, and to O of the species", "atoms_like_it_with_itself": 1, "bond_lengths_ang": {"Ni": [2.3, 2.36, 2.37, 2.42], "Si": [2.43], "species O": [1.68]}, "height_over_the_clean_face's_outermost_heavy_atom_ang": 0.0, "binding_energy_eV": {"r²SCAN": 99.87, "RPBE": 99.96, "PBEsol": 100.04}, "shifts": [{"from": "the substrate's own line", "eV": {"r²SCAN": 0.31, "RPBE": 0.28, "PBEsol": 0.28}, "initial-state_part_in_r²SCAN_eV": 0.11, "final-state_part_in_r²SCAN_eV": 0.2}], "in_r²SCAN": {"bader_charge_without_and_with_the_hole_e": [1.0, 0.35], "correction_for_the_hole's_images_already_included_eV": 0.0}}, {"line": "Si 2p3/2", "atom": "Si9", "which_is": "surface Si bonded to 4 Ni and Si, and to Cl of the species", "atoms_like_it_with_itself": 1, "bond_lengths_ang": {"Ni": [2.26, 2.36, 2.4, 2.43], "Si": [2.54], "species Cl": [2.09]}, "height_over_the_clean_face's_outermost_heavy_atom_ang": 0.1, "binding_energy_eV": {"r²SCAN": 99.79, "RPBE": 99.86, "PBEsol": 99.97}, "shifts": [{"from": "the substrate's own line", "eV": {"r²SCAN": 0.23, "RPBE": 0.19, "PBEsol": 0.2}, "initial-state_part_in_r²SCAN_eV": 0.16, "final-state_part_in_r²SCAN_eV": 0.07}], "in_r²SCAN": {"bader_charge_without_and_with_the_hole_e": [0.92, 0.16], "correction_for_the_hole's_images_already_included_eV": 0.0}}], "agreement_of_the_functionals": {"shifts_whose_sign_they_agree_on": 9, "shifts_whose_sign_they_disagree_on": 0, "their_mean_span": "0.13 eV, or 6% of the shifts' mean size"}, "clean_face's_top_atoms'_binding_energies_in_r²SCAN_eV": ["Si bonded to 4 Ni and Si, 0.0 Å deep: 98.99", "Ni bonded to 4 Si, 0.0 Å deep: 852.90", "Si bonded to 5 Ni, 0.0 Å deep: 99.49", "Ni bonded to 5 Si, 0.1 Å deep: 852.82", "Ni bonded to 6 Si, 1.4 Å deep: 853.49", "Si bonded to 6 Ni and Si, 1.7 Å deep: 99.35", "Ni bonded to 6 Si, 2.0 Å deep: 853.55"], "structure": {"about": "In Å, with z along the outward normal. The atoms with lines are numbered, and the rest of the species and the slab's nearest atoms follow.", "cell_ang": [[10.179, 0.0, 0.0], [0.0, 11.095, 0.0], [0.0, 0.0, 21.0]], "atoms": ["W1 0.00 0.00 0.00", "Cl2 -4.04 -0.83 0.00", "O3 1.56 -0.87 -0.54", "Cl4 1.38 1.97 0.24", "Cl5 -1.04 0.57 1.91", "Ni6 2.06 2.59 -1.89", "Si7 -1.24 0.99 -1.83", "Si8 1.32 -1.62 -2.02", "Si9 -3.89 -1.56 -1.96", "Cl -0.95 -2.21 0.16", "Si 3.02 3.50 -3.70", "Si 3.77 1.17 -2.23", "Ni -5.54 -3.10 -2.09", "Ni -2.93 2.53 -2.03", "Ni -0.45 -3.08 -1.92", "Si 0.59 1.67 -3.44", "Ni -0.28 -0.56 -3.40", "Ni -5.40 -0.56 -3.47", "Ni 2.16 -3.83 -2.22", "Si 1.35 4.84 -2.14", "Ni -2.82 0.01 -3.42", "Ni 2.23 0.03 -3.55", "Si 3.18 -2.18 -3.50", "Ni -2.98 -3.80 -2.20", "Ni -0.43 3.33 -2.16", "Si -1.92 -2.18 -3.43", "Ni 4.72 3.28 -2.22", "Si 0.49 -4.02 -3.71", "Si -4.55 -4.07 -3.77", "Si -2.00 3.49 -3.75", "Si 1.26 -1.10 -5.28", "Si -3.78 -1.08 -5.24", "Si -1.24 0.54 -5.22", "Ni 2.14 2.06 -5.30"]}, "run_times": ["the ground state of a slab in VASP, in PBEsol and then RPBE and then r²SCAN (86 atoms): 2,097 s on 16 vCPUs (Intel Xeon).", "a core hole of a slab in VASP, in PBEsol and then RPBE and then r²SCAN, 9 runs (86 atoms): 1,490 to 3,977 s each on 16 vCPUs (AMD EPYC, Intel Xeon)."]}